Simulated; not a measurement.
{"formula": "YMgNiCu", "space_group": "F-43m", "property": "relaxed structure and formation energy", "method": {"name": "r²SCAN", "program": "dft", "known_error": "On alloys and other crystals with few anions or none in our tests, it missed measured formation enthalpies by 0.05 eV per atom and volumes by 1.5% on average. Its competing phases and elements may have used any of our builds. Put on one zero, their energies agreed within 0.13 meV per atom in nine of ten, but about one magnetic run in fifty ended in another state."}, "notes": ["A learned potential took the relaxation's first steps, and DFT finished it. No distortion of lower symmetry was looked for, except any that an order of spins or orbitals brings, so the crystal may be unstable against one.", "The hull is built from a list of measured and predicted phases of these elements, in the same method. Most of those were relaxed by a learned potential and then loosely by DFT, which in a few left the potential's cell as it was.", "In our tests the cohesive energies of 22 transition metals missed by 0.4 eV per atom on average, and a compound carries its elements' errors in proportion.", "The states at the Fermi level are averaged over about 0.1 eV.", "Our list of phases has no other structure of this formula, so none was compared."], "values": {"formation_energy_eV_per_atom": -0.171, "energy_above_hull_meV_per_atom": 99, "cohesive_energy_eV_per_atom": 3.77, "band_gap_eV": 0.0, "states_at_fermi_level_per_eV_per_atom": 0.65, "unenhanced_sommerfeld_coefficient_mJ_per_K2_per_mol_of_atoms": 1.53, "density_g_per_cm3": 5.62, "volume_Å3_per_atom": 17.39, "magnetic_order": "none", "dimensions_of_bonding": 3, "is_polar": false, "nearest_neighbours_Å": {"Mg–Ni": 2.83, "Y–Cu": 2.83}, "neighbours": {"Y": "4 Cu at 2.83 Å, 4 Ni at 2.83 Å and 6 Mg at 3.26 Å", "Mg": "4 Ni at 2.83 Å, 4 Cu at 2.83 Å and 6 Y at 3.26 Å", "Ni": "4 Mg at 2.83 Å, 4 Y at 2.83 Å and 6 Cu at 3.26 Å", "Cu": "4 Y at 2.83 Å, 4 Mg at 2.83 Å and 6 Ni at 3.26 Å"}, "lowest_mixture_of_other_formulas": [{"formula": "YMgNi", "space_group": "Cmcm", "share_of_atoms": 0.5, "formation_energy_eV_per_atom": -0.289, "structure_is_by_analogy": true}, {"formula": "YMgCu4", "space_group": "F-43m", "share_of_atoms": 0.375, "formation_energy_eV_per_atom": -0.224, "structure_is_from": "the Materials Project"}, {"formula": "YMgNi4", "space_group": "F-43m", "share_of_atoms": 0.125, "formation_energy_eV_per_atom": -0.337, "structure_is_from": "the Materials Project"}], "energy_above_that_mixture_meV_per_atom": 99}, "structure": {"cell": {"a": 6.528}, "sites": [["Y", "4a", 0, 0, 0], ["Mg", "4b", 0.5, 0.5, 0.5], ["Ni", "4c", 0.25, 0.25, 0.25], ["Cu", "4d", 0.75, 0.75, 0.75]], "relaxed_in": "r²SCAN", "before_relaxation": {"source": "a calculated one from the Alexandria database", "space_group": "F-43m", "cell": {"a": 6.577}, "sites": [["Y", "4a", 0, 0, 0], ["Mg", "4b", 0.5, 0.5, 0.5], ["Ni", "4c", 0.25, 0.25, 0.25], ["Cu", "4d", 0.75, 0.75, 0.75]]}}, "notes_on_the_results": {"notes": ["The formation energy is relative to hcp Y (ferromagnetic in r²SCAN, unlike the real metal; the moments lower that metal by about 40 meV per Y atom), hcp Mg, ferromagnetic fcc Ni and fcc Cu.", "No lower state came from starting with parallel or opposed spins."]}, "run_times": {"relaxation_and_ground_state": ["The learned potential PET-OMat, first guess at the structure, which DFT may not use (4 atoms): 12 s on 4 vCPUs (AMD EPYC).", "r²SCAN single point, 7 runs: from 4 s (4 atoms, 5×5×5 k-mesh, spin-polarised) to 19 s (8 atoms, 256 k-points, spin-polarised, light settings) on 4 vCPUs, summing to 85 s.", "r²SCAN relaxation, 2 runs (4 atoms, 4 steps): 9 s (8×8×8 k-mesh) and 13 s (15×15×15 k-mesh) on 4 vCPUs.", "r²SCAN single point with band energies (4 atoms, 9×9×9 k-mesh, bands at 108 k-points): 6 s on 4 vCPUs (AMD EPYC).", "Together these used 8.3 vCPU-minutes."]}}